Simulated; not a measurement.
{"material": "amorphous SiO₂/largely crystalline HfO₂ with an oxide layer of 75% Al and 25% W", "family": "dipole layers between amorphous silica and largely crystalline hafnia", "design": {"dopant": "W", "codopant": "Al", "share": 75}, "added_cations_1e14_per_cm2": {"Al": 5.44, "W": 1.81}, "method": "Learned potentials made this structure. NEP89 quenched the two films, and PET-MAD relaxed them, and then, with every mass set to 25 u, melted the middle of the stack at 5000 K, held it at 3200 K for 4.5 ps, cooled it to 1400 K in 9 ps and then to 100 K, and relaxed it. r²SCAN at 500 eV (PAW, Γ point, dipole correction) then relaxed it for up to 12 steps, towards 0.12 eV/Å. Atoms tagged 0 stayed where the potentials put them, and those tagged 2 moved as one body. The undoped stacks' and crystalline oxides' values were calculated beforehand in the DFT code, with the same PAW files. A threshold shift is the vacuum step of a blank, which is the same stack with a layer of HfO₂, less this stack's.", "check_against_measurements": "This method missed its check: for six elements, differences between mean shifts were 0.32 V off, where 0.25 was allowed and predicting no change gives 0.44. That supports a large change's direction, and not its size. The other quantities are unchecked. Measured with Al alone, in other stacks: +40 mV for each 10¹⁴/cm² (Suarez-Segovia et al., IEEE Electron Device Letters), and +0.12 V for 0.56 nm of its oxide (Zheng et al., IEEE Transactions on Electron Devices, 2022). No measured shift was compared for W.", "limits": "There is no silicon channel, gate metal or fixed charge, and the layer was put at the interface by hand. The potentials have no explicit long-range electrostatics. PET-MAD's energies favour large dipoles more than r²SCAN's do, so it probably exaggerates differences between layers. The slab's free faces can set its gap. The melt's height is fixed by an assumed volume for each oxide, which the added thickness mostly repeats.", "note": "This is one small glass. Its step scatters from glass to glass by 0.6 to 1.2 V, depending on the layer, so only the mean of many is a prediction. A state's shares are as the DFT code divides it among the atoms, and another division would give other shares.", "zero_of_the_shifts": "The blank only adds HfO₂ to HfO₂, which should shift nothing, yet its vacuum step lies 0.26 ± 0.05 V from that of the stack with no layer, for an unknown cause. So the zero of these shifts is unsure by about that much, and those from the blank were mostly more negative than the measured ones.", "threshold_shift_of_all_cells_V": {"mean": 0.065, "standard_error": 0.077, "cells": 125, "mean_from_the_stack_with_no_layer": 0.329}, "r2SCAN": {"vacuum_step_hafnia_less_silica_eV": -1.786, "slab_gap_eV": 3.757, "highest_filled_state_shares": {"Si": 0.0, "O": 0.95, "Hf": 0.03, "Al": 0.02, "W": 0.0}, "lowest_empty_state_shares": {"Si": 0.02, "O": 0.38, "Hf": 0.07, "Al": 0.0, "W": 0.53}, "threshold_shift_V": 0.414, "largest_force_left_eV_per_angstrom": 0.11, "dopants": {"Al": {"effective_coordination_number": 4.24, "oxygen_bond_angstrom": 1.793, "share_of_its_oxygens_on_Si": 0.11, "share_of_its_oxygens_on_Hf": 0.68}, "W": {"effective_coordination_number": 4.34, "oxygen_bond_angstrom": 1.815, "share_of_its_oxygens_on_Si": 0.33, "share_of_its_oxygens_on_Hf": 0.33}}, "Si_O_Si_bridges": 44, "oxygens_on_one_Si": 8, "O_O_bonds": 0}, "structure_from_the_learned_potentials": {"cell_angstrom": [10.5, 10.5, 29.0], "elements": "Si Si Si O Si O Si O O O O Si Si Si Si O O Si O Si Si O O Si O Si O O Si O O Si O Si O Si Si O Si Si Si O O O O O O O O Si O O O O Si O O O O O O O O O O O O O O O O O O Hf Hf O O O O O O O O O Hf O O O O O O O O Hf O O O Hf O Hf O O Hf O Hf Hf Hf O O O Hf O O Hf Hf O O Hf O O Hf Hf O O O Hf Hf O O Hf Hf O Hf O O O O Hf Hf O O Hf O O O Al O O W Al Al O O O Al O O O O O Al W O O O O Al", "tags": "10111100011101110101110110100110100001000111000001010100100100000101011121111211211122212221211122121122112222222211222211212111121121211212122111111111111111111111111", "positions_angstrom": [[2.938, 3.387, 13.061], [4.583, 10.281, 6.212], [4.513, 6.268, 10.631], [4.379, 5.729, 15.88], [0.518, 8.691, 11.672], [8.23, 3.684, 10.197], [7.96, 3.932, 8.598], [3.571, 0.845, 5.454], [2.392, 4.998, 7.716], [1.744, 1.069, 12.105], [5.701, 6.964, 9.731], [9.384, 6.335, 12.089], [2.43, 1.911, 5.971], [4.404, 0.806, 13.914], [4.65, 3.185, 10.533], [3.144, 0.608, 9.986], [4.439, 0.126, 7.815], [0.609, 2.045, 12.601], [9.932, 1.533, 7.471], [8.775, 2.332, 10.926], [6.548, 2.452, 12.829], [3.304, 4.837, 13.652], [4.771, 2.489, 8.993], [2.818, 0.062, 11.483], [5.004, 4.728, 10.435], [3.667, 1.329, 8.617], [3.103, 6.476, 9.846], [2.744, 3.464, 5.543], [8.448, 7.494, 6.769], [7.995, 6.884, 12.675], [5.69, 2.383, 11.451], [3.612, 7.319, 6.499], [3.265, 3.214, 11.462], [7.721, 10.218, 6.031], [0.664, 5.128, 5.85], [2.115, 6.365, 8.548], [6.062, 6.389, 8.238], [8.01, 1.963, 12.306], [2.249, 4.91, 6.092], [8.604, 1.15, 8.324], [9.87, 1.815, 5.867], [2.081, 9.113, 11.552], [10.448, 8.635, 10.163], [9.093, 6.364, 10.474], [9.361, 3.34, 5.529], [0.924, 1.578, 5.402], [7.606, 2.42, 8.139], [9.434, 7.773, 8.047], [8.337, 8.736, 5.729], [9.974, 7.266, 9.452], [4.711, 6.505, 7.378], [3.976, 10.379, 15.164], [7.852, 10.403, 7.643], [5.944, 1.36, 13.872], [9.651, 4.77, 6.273], [9.295, 4.494, 7.846], [0.666, 6.255, 9.141], [6.132, 10.405, 5.686], [3.072, 6.178, 5.443], [10.295, 1.303, 13.775], [4.128, 8.732, 5.913], [7.008, 7.414, 7.463], [8.808, 6.131, 5.939], [6.715, 4.896, 8.227], [2.352, 7.602, 7.509], [10.094, 9.7, 12.52], [8.712, 0.802, 5.287], [1.31, 3.341, 13.336], [2.51, 1.845, 7.598], [8.824, 1.046, 9.917], [9.624, 4.981, 12.992], [10.299, 2.598, 11.352], [8.67, 1.708, 23.639], [3.328, 7.149, 19.569], [8.539, 10.314, 19.591], [7.325, 8.649, 19.996], [4.949, 10.418, 18.15], [8.64, 3.459, 21.685], [2.215, 1.569, 19.661], [4.213, 5.323, 19.899], [0.985, 8.694, 23.713], [4.7, 8.696, 20.034], [0.601, 5.482, 16.118], [2.16, 10.253, 17.828], [4.794, 5.196, 22.169], [8.673, 8.7, 23.649], [8.637, 10.448, 21.693], [8.739, 0.626, 15.506], [5.914, 3.45, 21.873], [3.424, 1.701, 23.651], [8.643, 6.958, 21.683], [4.616, 1.721, 20.068], [0.67, 6.953, 21.884], [3.455, 3.334, 19.513], [0.757, 1.959, 16.486], [9.819, 1.815, 19.969], [3.426, 8.692, 23.639], [7.384, 6.95, 23.265], [10.102, 10.364, 18.277], [10.05, 5.204, 22.17], [6.968, 2.391, 17.234], [3.116, 7.764, 14.627], [7.378, 3.454, 23.265], [3.391, 6.93, 21.691], [8.185, 6.871, 19.482], [0.693, 8.634, 18.556], [10.05, 8.699, 22.182], [3.384, 10.453, 21.694], [3.385, 3.441, 21.685], [3.424, 5.187, 23.645], [10.05, 1.702, 22.177], [0.983, 1.702, 23.707], [0.98, 5.202, 23.703], [7.381, 10.452, 23.273], [7.407, 5.675, 14.107], [9.667, 5.217, 19.955], [0.662, 3.452, 21.887], [2.135, 10.448, 23.282], [6.234, 8.697, 23.697], [0.663, 10.449, 21.899], [8.246, 3.32, 19.628], [5.61, 5.322, 17.57], [6.229, 5.201, 23.694], [9.284, 3.629, 17.875], [8.67, 5.208, 23.636], [0.329, 5.126, 18.176], [3.449, 10.475, 19.548], [1.538, 6.589, 18.85], [6.973, 4.905, 16.199], [2.133, 6.944, 23.276], [3.008, 9.061, 16.362], [7.476, 9.58, 13.586], [4.793, 1.701, 22.175], [9.802, 8.558, 20.055], [6.231, 1.707, 23.698], [7.274, 1.536, 19.653], [1.582, 3.702, 18.65], [4.802, 8.696, 22.172], [0.71, 1.596, 18.383], [5.909, 10.451, 21.888], [9.186, 3.422, 15.219], [2.134, 3.448, 23.274], [5.916, 6.946, 21.874], [6.418, 7.173, 18.207], [4.569, 3.678, 17.951], [8.016, 3.54, 16.568], [7.306, 10.046, 18.0], [4.088, 0.06, 12.481], [4.167, 6.41, 14.194], [6.356, 1.068, 18.128], [10.161, 7.203, 16.084], [0.265, 7.214, 12.331], [6.628, 3.952, 13.428], [1.13, 8.216, 16.56], [6.026, 8.87, 18.698], [9.607, 8.588, 15.06], [7.136, 4.968, 19.18], [2.137, 8.834, 19.934], [5.894, 6.945, 14.309], [3.568, 2.215, 13.949], [10.159, 4.839, 14.704], [9.04, 9.963, 14.094], [4.382, 6.656, 12.202], [3.84, 7.856, 17.684], [9.017, 6.148, 15.185], [9.57, 7.071, 17.854], [9.977, 1.854, 15.395]]}, "structure_after_r2SCAN": {"cell_angstrom": [10.5, 10.5, 29.0], "elements": "Si Si Si O Si O Si O O O O Si Si Si Si O O Si O Si Si O O Si O Si O O Si O O Si O Si O Si Si O Si Si Si O O O O O O O O Si O O O O Si O O O O O O O O O O O O O O O O O O Hf Hf O O O O O O O O O Hf O O O O O O O O Hf O O O Hf O Hf O O Hf O Hf Hf Hf O O O Hf O O Hf Hf O O Hf O O Hf Hf O O O Hf Hf O O Hf Hf O Hf O O O O Hf Hf O O Hf O O O Al O O W Al Al O O O Al O O O O O Al W O O O O Al", "tags": "10111100011101110101110110100110100001000111000001010100100100000101011121111211211122212221211122121122112222222211222211212111121121211212122111111111111111111111111", "positions_angstrom": [[2.992, 3.493, 13.015], [4.583, 10.281, 6.212], [4.524, 6.322, 10.578], [4.413, 5.89, 15.793], [0.618, 8.779, 11.602], [8.282, 3.722, 10.184], [7.96, 3.932, 8.598], [3.571, 0.845, 5.454], [2.392, 4.998, 7.716], [1.865, 1.131, 12.15], [5.713, 7.02, 9.705], [9.461, 6.464, 12.049], [2.43, 1.911, 5.971], [4.534, 0.971, 13.834], [4.686, 3.236, 10.493], [3.137, 0.627, 9.974], [4.439, 0.126, 7.815], [0.701, 2.119, 12.522], [9.932, 1.533, 7.471], [8.865, 2.377, 10.885], [6.652, 2.606, 12.76], [3.335, 4.954, 13.587], [4.771, 2.489, 8.993], [2.914, 0.124, 11.491], [5.005, 4.785, 10.371], [3.667, 1.329, 8.617], [3.092, 6.518, 9.844], [2.744, 3.464, 5.543], [8.448, 7.494, 6.769], [8.108, 7.064, 12.664], [5.785, 2.5, 11.396], [3.612, 7.319, 6.499], [3.313, 3.268, 11.424], [7.721, 10.218, 6.031], [0.664, 5.128, 5.85], [2.115, 6.365, 8.548], [6.062, 6.389, 8.238], [8.116, 2.072, 12.289], [2.249, 4.91, 6.092], [8.604, 1.15, 8.324], [9.87, 1.815, 5.867], [2.189, 9.178, 11.603], [10.65, 8.662, 10.061], [9.114, 6.491, 10.458], [9.361, 3.34, 5.529], [0.924, 1.578, 5.402], [7.606, 2.42, 8.139], [9.434, 7.773, 8.047], [8.337, 8.736, 5.729], [10.037, 7.308, 9.423], [4.711, 6.505, 7.378], [4.126, 10.526, 15.066], [7.852, 10.403, 7.643], [6.058, 1.542, 13.831], [9.651, 4.77, 6.273], [9.295, 4.494, 7.846], [0.662, 6.222, 9.123], [6.132, 10.405, 5.686], [3.072, 6.178, 5.443], [10.338, 1.385, 13.661], [4.128, 8.732, 5.913], [7.008, 7.414, 7.463], [8.808, 6.131, 5.939], [6.715, 4.896, 8.227], [2.352, 7.602, 7.509], [10.137, 9.82, 12.344], [8.712, 0.802, 5.287], [1.364, 3.425, 13.269], [2.51, 1.845, 7.598], [8.843, 1.066, 9.915], [9.725, 5.083, 12.868], [10.415, 2.612, 11.234], [8.834, 1.931, 23.417], [3.447, 7.373, 19.364], [8.683, 10.528, 19.375], [7.473, 8.871, 19.803], [5.102, 10.618, 17.958], [8.804, 3.682, 21.462], [2.369, 1.773, 19.459], [4.376, 5.546, 19.614], [1.149, 8.917, 23.49], [4.847, 8.907, 19.82], [0.734, 5.662, 15.924], [2.285, 10.448, 17.626], [4.958, 5.42, 21.947], [8.838, 8.924, 23.426], [8.801, 10.671, 21.47], [8.744, 0.74, 15.334], [6.078, 3.673, 21.65], [3.588, 1.924, 23.429], [8.807, 7.182, 21.461], [4.772, 1.932, 19.848], [0.834, 7.176, 21.661], [3.589, 3.529, 19.294], [0.806, 2.139, 16.28], [9.983, 2.042, 19.74], [3.59, 8.915, 23.417], [7.548, 7.173, 23.043], [10.238, 10.569, 18.068], [10.214, 5.428, 21.948], [7.143, 2.586, 17.063], [3.16, 7.912, 14.476], [7.542, 3.677, 23.043], [3.555, 7.153, 21.469], [8.315, 7.078, 19.284], [0.821, 8.833, 18.354], [10.214, 8.923, 21.96], [3.548, 10.676, 21.472], [3.549, 3.664, 21.463], [3.588, 5.411, 23.423], [10.215, 1.925, 21.955], [1.147, 1.926, 23.485], [1.145, 5.425, 23.481], [7.546, 10.675, 23.051], [7.448, 5.843, 14.034], [9.82, 5.433, 19.757], [0.826, 3.675, 21.664], [2.299, 10.671, 23.06], [6.399, 8.921, 23.474], [0.827, 10.672, 21.677], [8.388, 3.532, 19.424], [5.664, 5.53, 17.466], [6.393, 5.424, 23.472], [9.397, 3.913, 17.676], [8.835, 5.432, 23.414], [0.477, 5.327, 17.972], [3.598, 10.681, 19.33], [1.666, 6.799, 18.668], [7.03, 5.124, 16.086], [2.298, 7.167, 23.054], [3.096, 9.217, 16.163], [7.499, 9.739, 13.378], [4.957, 1.925, 21.952], [9.946, 8.777, 19.845], [6.395, 1.93, 23.476], [7.424, 1.744, 19.47], [1.73, 3.893, 18.417], [4.966, 8.919, 21.95], [0.873, 1.774, 18.17], [6.073, 10.674, 21.666], [9.242, 3.565, 15.06], [2.298, 3.671, 23.051], [6.08, 7.169, 21.652], [6.555, 7.388, 18.025], [4.722, 3.808, 17.748], [8.113, 3.793, 16.41], [7.453, 10.262, 17.801], [4.23, 0.196, 12.418], [4.208, 6.538, 14.09], [6.492, 1.281, 17.944], [10.246, 7.372, 15.892], [0.35, 7.325, 12.29], [6.716, 4.12, 13.319], [1.203, 8.407, 16.354], [6.186, 9.088, 18.499], [9.63, 8.713, 14.86], [7.259, 5.178, 19.031], [2.275, 9.053, 19.729], [5.925, 7.101, 14.21], [3.669, 2.356, 13.912], [10.255, 4.961, 14.564], [9.062, 10.101, 13.909], [4.423, 6.746, 12.136], [3.942, 8.039, 17.486], [9.102, 6.254, 15.078], [9.691, 7.264, 17.666], [9.972, 1.975, 15.254]]}, "run_times": ["melt and quench of 2 cells with the learned potential PET-MAD, 64 runs (167 atoms): 2,477 to 5,431 s each on 4 vCPUs (AMD EPYC, Intel Xeon).", "r²SCAN relaxation, 128 runs (167 atoms): 90 to 1,024 s each on 16 vCPUs (AMD EPYC, Intel Xeon).", "HSE06 single point, 4 runs (167 atoms): 403 to 511 s each on 16 vCPUs (AMD EPYC)."]}